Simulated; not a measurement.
{"formula": "K2BaCr2O8", "space_group": "R-3m", "property": "elastic stiffness", "method": {"name": "r²SCAN, from the stresses under strains of about 1% with the atoms relaxed, at 0 K", "program": "dft", "known_error": "In our tests of r²SCAN on semiconductors and insulators without moments, the bulk modulus was typically 6% from the measured one (167 crystals), and the shear modulus 4%, mostly too high (57)."}, "notes": ["The constants are the independent ones, in Voigt's notation, with x along a and y in the plane of a and b.", "The first three moduli are a polycrystal's, as Hill's means of Reuss's and Voigt's bounds, and they give the sound speeds and the Debye temperature. The hydrostatic bulk modulus is a single crystal's, in the limit of zero pressure. The minimum conductivity is Cahill's estimate of what vibrations alone would carry in the same solid fully disordered, at high temperature, and isn't the crystal's.", "An elastically stable crystal can still have unstable vibrations.", "The remaining notes are on the crystal's structure and ground state.", "In a chromate or an alkali metal's vanadate, the gap in r²SCAN can be too wide, as four were by 15 to 23% in our tests."], "values": {"bulk_modulus_GPa": 43.3, "shear_modulus_GPa": 20.2, "young_modulus_GPa": 52.5, "poisson_ratio": 0.3, "elastically_stable": true, "elastic_constants_GPa": {"C11": 66.2, "C12": 33.0, "C13": 28.3, "C33": 78.2, "C44": 23.2, "C14": -2.3}, "density_g_per_cm3": 3.68, "hydrostatic_bulk_modulus_GPa": 43.3, "bulk_modulus_bounds_GPa": [43.3, 43.3], "shear_modulus_bounds_GPa": [19.8, 20.7], "universal_anisotropy_index": 0.21, "bulk_over_shear_modulus": 2.14, "young_moduli_along_x_y_z_GPa": [46.2, 46.2, 62.1], "linear_compressibilities_along_x_y_z_per_TPa": [8.11, 8.11, 6.92], "longitudinal_sound_speed_km_per_s": 4.37, "transverse_sound_speed_km_per_s": 2.34, "mean_sound_speed_km_per_s": 2.62, "debye_temperature_K": 313, "minimum_lattice_thermal_conductivity_W_per_m_K": 0.81}, "measured": ["Measured: density 3.65 g/cm³.", "Measured: density 3.65 g/cm³ (from specific gravity)."], "structure": {"cell": {"a": 5.698, "c": 21.536}, "sites": [["K", "6c", 0, 0, 0.2011], ["Ba", "3a", 0, 0, 0], ["Cr", "6c", 0, 0, 0.4062], ["O", "6c", 0, 0, 0.33], ["O", "18h", 0.157, 0.843, 0.5688]], "relaxed_in": "r²SCAN", "starting_structure": "a calculated one from the Materials Cloud three-dimensional crystals database, as copied in the data set Massive Atomic Diversity"}, "ground_state": {"method": "r²SCAN", "program": "dft", "energy_above_hull_meV_per_atom": 0, "magnetic_order": "none"}, "run_times": {"this_property": ["r²SCAN relaxation in a fixed cell for the elastic constants, 4 runs (13 atoms, 108 k-points, 5 steps): 9 to 16 s each on 16 vCPUs (AMD EPYC), summing to 51 s.", "r²SCAN relaxation in a fixed cell for the elastic constants (13 atoms, 108 k-points, 4 steps): 18 s on 4 vCPUs (AMD EPYC).", "Together these used 15 vCPU-minutes."]}}